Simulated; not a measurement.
{"formula": "SrZr(PO4)2", "space_group": "P-1", "property": "point defect", "of": {"defect": "Nb on Zr's site"}, "method": {"name": "r²SCAN supercell at one k-point, searched from several starting structures in PBEsol, relaxed in VASP, given its energies by single points in our DFT code, corrected for its size, and set against HSE06's band edges", "program": "VASP 6.6.1 for the supercells' structures, with our DFT code for their energies, our DFT code for the band edges and the permittivity, and pydefect 0.10.1 for the correction", "known_error": "Twenty donors' levels were 0.15 eV from measured ones on average, but the seven deeper than 0.1 eV were 0.4 off and the worst 1.4; formation energies were 0.5 eV off for Schottky and Frenkel pairs, nearly all in halides, and a like calculation of neutral oxygen vacancies was 0.8 eV off. All those tests but the oxygen vacancies' had VASP's energies for the supercells, and not our DFT code's. The cells weren't relaxed again in our DFT code, which would usually change the energies only slightly. A capture's relaxation and emission peak are more sensitive to that."}, "notes": ["Charges from +1 to −1 were calculated, in a supercell of 96 atoms whose images lie 10.8 Å apart. There, at one mean-value k-point, away from Γ, VASP relaxed twelve defect structures with PBEsol, and then, with r²SCAN, the best at each charge that the defect held. A relaxation stops, often at its first step in the second functional, once it is predicted to gain under 4 meV more in the first or 8 meV in the second, and that gain is counted. One that runs out of steps may have up to 50 meV left. The size correction (after Kumagai and Oba) uses a static permittivity of 8.6 to 11.8 by axis.", "Where Nb has a partly filled d or f shell, its levels are less sure, since r²SCAN misplaces such a shell.", "Each charge's spin was chosen at a k-point that splits degenerate levels, and in PBEsol unless another came close there, so a higher one may be the true one. Only the nearest neighbours are listed, so longer bonds may be left out. HSE06 often makes so wide a gap too narrow, by a few tenths of an eV or, in the widest, by over 2 eV, so levels may lie further from one edge or both than is given, and one just inside the true gap may be missed. The edges' error also passes into the formation energies of charged states, and of those with a shallow or localised carrier.", "The remaining notes are on the crystal's structure and ground state.", "The gap in r²SCAN is typically 20 to 30% too narrow, by our tests."], "structure": {"cell": {"a": 5.143, "b": 7.753, "c": 7.911, "alpha": 92.6, "beta": 95.97, "gamma": 90.35}, "sites": [["Sr", "2i", 0.1988, 0.0241, 0.2705], ["Zr", "2i", 0.1614, 0.5268, 0.2224], ["P", "2i", 0.2847, 0.2492, 0.872], ["P", "2i", 0.2995, 0.7098, 0.6251], ["O", "2i", 0.0617, 0.6858, 0.7281], ["O", "2i", 0.0878, 0.2574, 0.7091], ["O", "2i", 0.192, 0.4175, 0.9663], ["O", "2i", 0.2387, 0.0872, 0.961], ["O", "2i", 0.2697, 0.5803, 0.4732], ["O", "2i", 0.3105, 0.8971, 0.5778], ["O", "2i", 0.4301, 0.7266, 0.1679], ["O", "2i", 0.4518, 0.3335, 0.2594]], "relaxed_in": "r²SCAN", "starting_structure": "a calculated one from the Materials Project"}, "values": {"host_band_gap_eV": 6.1, "stable_charges": [1, 0, -1], "transition_levels": [{"charges": "+1/0", "above_valence_band_eV": 3.56, "below_conduction_band_eV": 2.54}, {"charges": "0/-1", "above_valence_band_eV": 4.84, "below_conduction_band_eV": 1.26}], "formation_energy_with_fermi_level_at_valence_band_top_eV": {"+1": -3.01, "0": 0.55, "-1": 5.39}, "formation_energy_with_fermi_level_in_mid_gap_eV": 0.04, "growth_for_these_energies": {"favours_the_defect": "most", "chemical_potentials_from_elements_at_0_K_eV": {"Nb": -1.8, "Zr": -4.69}, "in_equilibrium_with": ["solid Sr₃(PO₄)₂ from the Materials Project", "solid SrZr₄(PO₄)₆ from the Materials Project", "solid NbP from the Materials Project", "solid SrNb₂O₆ from the Materials Project", "solid Sr₂P₂O₇ from the Materials Project"]}, "unpaired_electrons": {"+1": 0, "0": 1, "-1": 2}, "capture_of_a_carrier": {"charge_before": 0, "captures": "hole", "zero_phonon_line_eV": 3.56, "relaxation_energy_eV": null, "mean_phonon_energy_meV": null, "huang_rhys_factor": null, "classical_barrier_to_nonradiative_capture_eV": null, "emission_peak_if_radiative_eV": null, "emission_width_at_300_K_eV": null}}, "ground_state": {"method": "r²SCAN", "program": "our DFT code", "energy_above_hull_meV_per_atom": 5, "magnetic_order": "none"}, "notes_on_the_results": {"notes": ["Aligned by the mean electrostatic potential, HSE06's valence-band top lies 0.82 eV below r²SCAN's, and its conduction-band bottom 0.43 eV above r²SCAN's, whose gap is 4.85 eV with the supercell's settings. Unless it is said below, a deep level stays put while those edges move, so its depth changes by that edge's shift.", "The formation energies and levels are from single points in our DFT code with r²SCAN, at the same k-point, on the structures that VASP relaxed: the perfect cell's and the defect's at charges of +1, 0 and −1. The elements' energies are our DFT code's too, as the chemical potentials are. The structures, the spins, the orbitals that decide which states count and the relaxation that follows a capture are VASP's. So are r²SCAN's own gap and band edges above, and the energy by which the perfect crystal traps a carrier, which therefore compares only roughly with the energies here.", "At a charge of +1, it has 7 O at 1.96 to 2.22 Å, where Zr had 7 O at 2.03 to 2.29 Å. At a charge of 0, with one unpaired electron and 92% of the atoms' spin on one Nb, it has 7 O at 1.96 to 2.25 Å, where Zr had 7 O at 2.03 to 2.29 Å. At a charge of −1, with two unpaired electrons and 95% of the atoms' spin on one Nb, it has 7 O at 2.07 to 2.33 Å, where Zr had 7 O at 2.03 to 2.29 Å.", "These energies put the crystal 5 meV per atom above its competing phases of other formulas, which is within the functional's error, so it is taken as level with them, which narrows the chemical potentials' range or fixes them.", "At a charge of 0 the defect can capture a hole from the valence-band top, which frees 3.56 eV. The energy that the atoms then give to phonons is too sensitive to the small forces that were left on the initial structure, so it isn't given, and nor is what follows from it. Any error in HSE06's gap passes into these energies. Transitions within Nb's own d or f shells weren't calculated. The hole is taken from its band's edge, though by this method it first traps itself in this crystal, by 1.15 eV, which would lower the zero-phonon line by as much.", "O₂ is taken as no richer than at 1000 K and 1 bar, and all else is at 0 K. With the Fermi level less than 3.01 eV above the valence-band top, or less than 0.71 eV below the conduction-band bottom, its energy is below zero, so it would form until it had pushed the Fermi level back."]}, "run_times": {"this_property": ["Our DFT code, r²SCAN single point (24 atoms, 36 k-points): 18 s on 4 vCPUs (Intel Xeon).", "Our DFT code, HSE06 single point with band energies (24 atoms, 16 k-points, bands at 2 k-points): 95 s on 16 vCPUs (AMD EPYC).", "Our DFT code, r²SCAN single point with band energies (24 atoms, 64 k-points, bands at 4 k-points): 11 s on 16 vCPUs (AMD EPYC).", "Our DFT code, r²SCAN DFPT Γ-point phonons, permittivity and Born charges with their ground state (24 atoms, 36 k-points, further k-points of its own for the field's response): 63 s on 16 vCPUs (AMD EPYC).", "pydefect, finite-size charge corrections, 13 runs: 2 to 3 s each on 4 vCPUs (AMD EPYC), summing to 30 s.", "Our DFT code, r²SCAN single point, 4 runs (96 atoms, 1 k-point): from 51 s to 99 s (spin-polarised) on 4 vCPUs (Intel Xeon), summing to 4.7 min.", "Its runs, timed or not, include those on the perfect crystal, and any on an element, but not those behind its hull of competing phases."]}}